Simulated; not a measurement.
{"formula": "Ti5Re4Rh", "space_group": "P4/mmm", "property": "orbital make-up of the electronic states", "method": {"name": "r²SCAN, with Löwdin's projections of the states", "program": "our DFT code", "known_error": "In our tests on 61 crystals, our DFT code and VASP agreed within 0.05 eV on a centre and 1 point on a share nine times in ten, but another choice of orbitals often changes a share by 10 to 60% of itself, and typically moves a centre by 0.1 eV, or by 0.3 for an early metal's d and 0.7 for a metal's p."}, "notes": ["Our DFT code projects the states on free atoms' orbitals, made orthogonal by Löwdin's method, and our own script averages over energy, so counts and shares are approximate.", "A shell's centre is the mean energy of the middle 80% of its filled states, over all its element's atoms, and its marks are the means around their 10% and 90% points. Its count includes its share of the bonds, so a formally empty shell has one too.", "Energies are from the Fermi level, and states are counted down to −12 eV, or −17 for Ti 3d. A shell may have gaps between its marks, so its centre is a mean and needn't be a level. Weight in a distant band can pull a mark far out, and the centre too.", "Densities of states are of both spins, and are converged to about 5%, except beside narrow peaks and in dips. Those at the Fermi level are averaged over about 0.1 eV, so beside a steep edge they take in its tail.", "The rest of the states lies in shells that aren't named, such as most elements' outer s, or in no orbital, as between the atoms. Most metals' empty p shells aren't projected on, so their neighbours' counts and shares take in part of that weight.", "These states are calculated without spin–orbit coupling, which would split Re 5d."], "structure": {"cell": {"a": 3.099, "c": 15.533}, "sites": [["Ti", "1a", 0, 0, 0], ["Ti", "2g", 0, 0, 0.2006], ["Ti", "2g", 0, 0, 0.3973], ["Re", "2h", 0.5, 0.5, 0.0998], ["Re", "2h", 0.5, 0.5, 0.3015], ["Rh", "1d", 0.5, 0.5, 0.5]], "relaxed_in": "r²SCAN", "starting_structure": "a calculated one from the Open Quantum Materials Database"}, "values": {"filled_shells": {"Ti 3d": {"electrons_per_atom": 2.9, "centre_eV": -2.0, "lower_mark_eV": -4.1, "upper_mark_eV": -0.4}, "Re 5d": {"electrons_per_atom": 6.1, "centre_eV": -2.13, "lower_mark_eV": -4.0, "upper_mark_eV": -0.6}, "Rh 4d": {"electrons_per_atom": 8.3, "centre_eV": -3.18, "lower_mark_eV": -4.5, "upper_mark_eV": -1.6}}, "states_at_the_fermi_level_per_eV_per_atom": 0.54, "mean_states_per_eV_per_atom_in_ranges_from_the_fermi_level": {"−1.5 to 0 eV": 1.14, "−0.3 to 0 eV": 0.71, "0 to 0.3 eV": 0.5, "0 to 1.5 eV": 0.54}, "shares_at_the_fermi_level_percent": {"Re 5d": 40, "Ti 3d": 34, "Rh 4d": 5, "the rest": 21}, "states_at_the_fermi_level_per_eV_per_atom_of_its_element": {"Ti 3d": 0.37, "Re 5d": 0.54, "Rh 4d": 0.26}}, "ground_state": {"method": "r²SCAN", "program": "our DFT code", "energy_above_hull_meV_per_atom": 28, "magnetic_order": "none"}, "notes_on_the_results": {"notes": ["Within 1.5 eV of the Fermi level the density of states, per eV and atom and averaged over about 0.1 eV, is highest (1.46) at −0.70 eV. Within 1.5 eV of the Fermi level it is lowest (0.32) at +0.65 eV."]}, "run_times": {"this_property": ["Our DFT code, r²SCAN single point with density of states (10 atoms, 363 k-points, 2,205-point k-mesh for the density of states): 31 s on 16 vCPUs (Intel Xeon)."]}}